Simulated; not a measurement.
{"formula": "LaY5Au4", "space_group": "P4/mmm", "property": "Mössbauer parameters", "of": {"nucleus": "197Au"}, "method": {"name": "r²SCAN", "program": "dft", "known_error": "Those of linear gold(I) were 11 to 38% too small, and those of square-planar gold(III) up to 1.9 mm/s off, most of all where the measured one is near zero."}, "notes": ["Spin–orbit coupling is left out, which can move the gradients at and beside Au. In our tests it moved some heavy elements' by next to nothing, and Bi's in Bi₂Se₃ by over half.", "The line was fitted to shifts from −1.47 to +2.45 mm/s, so one outside that range may be further off."], "caution": "Some of these results are doubtful; see the notes after them.", "values": {"sites": {"Au1": {"isomer_shift_mm_per_s": null, "quadrupole_splitting_mm_per_s": -0.27, "Vzz_1e21_V_per_m2": -2.53, "asymmetry": 0, "Vzz_axis": "along c"}, "Au2": {"isomer_shift_mm_per_s": null, "quadrupole_splitting_mm_per_s": -0.07, "Vzz_1e21_V_per_m2": -0.66, "asymmetry": 0, "Vzz_axis": "along c"}}}, "structure": {"cell": {"a": 3.589, "c": 19.916}, "sites": [["La", "1a", 0, 0, 0], ["Y", "1d", 0.5, 0.5, 0.5], ["Y", "2h", 0.5, 0.5, 0.1427], ["Y", "2h", 0.5, 0.5, 0.3203], ["Au", "2g", 0, 0, 0.227], ["Au", "2g", 0, 0, 0.4103]], "relaxed_in": "r²SCAN", "starting_structure": "a calculated one from the Alexandria database"}, "ground_state": {"method": "r²SCAN", "program": "dft", "energy_above_hull_meV_per_atom": 72, "magnetic_order": "none"}, "notes_on_the_results": {"notes": ["The parameters are for atoms at rest. Velocities are for the γ ray of 77.3 keV. The splitting has the sign of eQVzz, for the ground level's tabulated quadrupole moment Q of +547 mb (Stone, IAEA, INDC(NDS)-0833, 2021). A site's number counts its element's sites in the structure's order.", "At Au1 the isomer shift comes out as +6.33 mm/s.", "At Au2 the isomer shift comes out as +6.00 mm/s.", "At Au2, a coarser mesh of k-points changes the quadrupole splitting by 0.01 mm/s.", "By Löwdin's projections in the DFT code, Au1's d orbitals hold 9.59 electrons, and dxy + dx²−y² − (dxz + dyz)/2 − dz² is 0.00, with z along the axis of Vzz; Au2's d orbitals hold 9.60 electrons, and dxy + dx²−y² − (dxz + dyz)/2 − dz² is 0.00, with z along the axis of Vzz. These counts move charge from anions to cations, so they compare only between sites with like neighbours, and to about 0.03 electron. A positive imbalance makes Vzz more positive, but uneven p orbitals, which aren't counted, often outweigh it.", "The isomer shift is against a source in Pt, from the density at the nucleus by a straight line that is fitted to the measured shifts of 12 sites. It misses those by nearly a fifth of their range, so the shift isn't given as a value."]}, "run_times": {"this_property": ["r²SCAN single point with electric field gradients (10 atoms, 1,536 k-points): 40 s on 4 vCPUs (AMD EPYC).", "r²SCAN single point with electric field gradients on a coarser k-mesh as a check (10 atoms, 784 k-points): 91 s on 4 vCPUs (Intel Xeon).", "r²SCAN single point (10 atoms, 392 k-points): 31 s on 4 vCPUs (AMD EPYC).", "Together these used 11 vCPU-minutes."]}}